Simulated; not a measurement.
{"formula": "Cs3Li2ScBr8", "space_group": "P-3m1", "property": "refractive index and optical absorption", "method": {"name": "r²SCAN+rVV10 by independent particles, moved to HSE06's gap, without excitons, local fields, phonons or spin–orbit coupling", "program": "dft", "known_error": "In our tests on 54 crystals with direct gaps over 1.2 eV, it missed the refractive index measured below the gap by 3% on average, while Abbe numbers were about a quarter too high, and absorption near the edge was often only half the measured."}, "notes": ["The onsets share the error of HSE06's gap. In our tests on 150 semiconductors to which it gave 1 to 4 eV, HSE06 missed the measured gap by 0.3 eV on average, and was up to about 1 eV too narrow in ionic ones.", "The remaining notes are on the crystal's structure and ground state.", "The gap of a halide in r²SCAN+rVV10 is typically 25 to 35% too narrow, by our tests."], "caution": "Some of these results are doubtful; see the notes after them.", "structure": {"cell": {"a": 7.532, "c": 9.902}, "sites": [["Cs", "1a", 0, 0, 0], ["Cs", "2d", "1/3", "2/3", 0.3604], ["Li", "2d", "1/3", "2/3", 0.7872], ["Sc", "1b", 0, 0, 0.5], ["Br", "2d", "1/3", "2/3", 0.0218], ["Br", "6i", 0.1617, 0.8383, 0.6602]], "relaxed_in": "r²SCAN+rVV10", "starting_structure": "a calculated one from the Alexandria database"}, "values": {"refractive_index_at_long_wavelengths": 1.74, "electronic_permittivity": 3.02, "refractive_index_at_589_nm": 1.78, "refractive_index_at_589_nm_by_polarisation": {"across c": 1.77, "along c": 1.79}, "birefringence_at_long_wavelengths": 0.017, "birefringence_at_589_nm": 0.018, "abbe_number": 26, "onset_of_direct_absorption_at_1_per_μm_eV": 3.64, "onset_above_band_gap_eV": 0.11, "onset_of_direct_absorption_at_10_per_μm_eV": 4.75, "direct_absorption_at_589_nm_per_μm": 0, "efficiency_of_an_ideal_solar_cell_0.5_μm_thick_by_direct_absorption_percent": 0.5}, "ground_state": {"method": "r²SCAN+rVV10", "program": "dft", "energy_above_hull_meV_per_atom": 75, "magnetic_order": "none"}, "notes_on_the_results": {"notes": ["Every transition is moved up by 0.98 eV, which makes the least direct gap 3.60 eV, as in HSE06. The band gap in HSE06 is 3.52 eV, and without phonons nothing is absorbed between the two.", "The transition across r²SCAN+rVV10's least direct gap, at M, is forbidden or nearly so: its Kane energy 2|p|²/m is under 0.01 eV. The first transition at that point whose mean Kane energy is 1 eV or more lies 1.27 eV higher.", "The polarisations' onsets lie close together: their spread, from where one reaches 1 per μm to where all do, is 0.06 eV.", "Up to 11 eV, the mean ε₂, smoothed by 0.1 eV, has 5 peaks, of which the lowest in energy and the most prominent are 1.6 at 4.9 eV, 3.2 at 5.5 eV, 3.8 at 7.8 eV and 3.4 at 8.8 eV.", "Spin–orbit coupling, which is left out, narrows the band gap by 0.08 eV, and may move the onsets by as much."]}, "run_times": {"this_property": ["HSE06 single point with band energies (14 atoms, 18 k-points, bands at 2 k-points): 19 s on 16 vCPUs (Intel Xeon).", "r²SCAN+rVV10 single point with independent-particle optics (14 atoms, 36 k-points, 138 bands, k·p interpolation between the k-points): 58 s on 4 vCPUs (Intel Xeon).", "r²SCAN+rVV10 single point with independent-particle optics (14 atoms, 36 k-points, 1 k-point for the optics, 39 empty bands): 36 s on 4 vCPUs (Intel Xeon).", "Together these used 11 vCPU-minutes."]}}